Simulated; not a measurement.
{"subject": "A step of wet etching: the Si–H bond of SiH(GeH₃)(OH)–H, attacked in water by water, with 3 further water molecules", "context": "The cluster is a free molecule that stands for one site of SiGe, with no lattice to hold it. The etchant is met in rinses and every aqueous bath. Clusters and etchants are crossed systematically, so this needn't be a workable etch, and one step's rate isn't a film's etch rate.", "cluster_smiles": "O[SiH:1]([GeH3])[H:2]", "etchant_smiles": "[OH2:3]", "numbered_atoms": "1 is the centre, 2 leaves it, and 3 or an atom like it attacks. Protons on N, O, S and halogens are free to move, so the names are of the starting forms.", "total_charge": 0, "method": {"search": "A learned potential (OrbMol-v2), with a correction for the solvent that we fitted to DFT, searched at random for the complexes, intermediates and saddles, with protons passing directly or by way of the other molecules. It kept only paths on which the named etchant breaks the named bond, though a water may bind the centre too, and which leave the cluster's other bonds whole. So an attack by another of the molecules, on another bond or on a capping group may be faster. Most of that search ran on a quicker network that we taught to copy the potential, which then refined the lowest. All structures are closed shells, so no path by way of radicals, or of the solid's own electrons and holes, was searched.", "structures_and_vibrations": "B3LYP-D4 in PySCF, in a C-PCM continuum of water with SMD's radii (but at least 2 Å for metals), then converged the lowest candidates, followed each saddle downhill to both its ends by relaxations in short steps, and gave the vibrations, by differences of its forces. Its basis is def2-SVP on H to F, and def2-TZVP on heavier atoms without the main groups' f functions, with diffuse functions on N, chalcogens and halogens. Every structure, vibration and energy here is from DFT or beyond. ", "energies": "Final energies are single points by PySCF, in the def2-TZVPD basis with density fitting, in SMD's continuum of water at 25 °C, with SMD18's radii for Br and I and at least 2 Å for each metal. Elements past Kr have def2's scalar-relativistic core potentials, and there is no other relativity, no spin–orbit coupling and no counterpoise correction. The second continuum is C-PCM, with 1.2 times the van der Waals radii (1.32 Å for H, and at least 2.4 Å for metals) and no surface tensions. The values in a vacuum are on the same structures. There most ions with two or more negative charges don't bind their last electrons, which only the basis holds in. CCSD(T) is a composite estimate of its basis limit in a vacuum, with ωB97M-V's solvation energy added: Hartree–Fock in quadruple zeta, MP2's correlation extrapolated from triple and quadruple zeta (both by PySCF), and Psi4's DLPNO-CCSD(T) less its local MP2 in triple zeta, with its normal cut-offs, but for a tight one on pairs and looser ones on triples. The bases are jun-cc-pV(n+d)Z for H, B to F and Al to Cl, cc-pwCVnZ for the d block, and aug-cc-pwCVnZ less its highest diffuse shell for the heavier p block, with core potentials from Cu on. The d block's outer cores and the heavier p block's d shells are correlated, and other cores are frozen. On 14 small reactions of ours, the local approximation was 0.014 eV (0.6% of their mean size) from canonical CCSD(T) on average, and at most 0.04 eV (3%), and bound every complex a little too weakly.", "charges_and_bond_orders": "Charges, Wiberg's bond orders (both in intrinsic atomic orbitals) and frontier levels are ωB97M-V's in SMD. Atoms are numbered by their lines in that point's own structure, and angles are in degrees.", "free_energies": "A free energy adds to each method's energy the zero-point and thermal terms of a rigid rotor and harmonic oscillator, with Grimme's free-rotor entropy for soft modes, at 1 mol/L. Each state is the lowest arrangement that was found for it, with no symmetry number or entropy of conformers, so values are for one bond. Changes of conformer and of hydrogen bonds, the moves of protons away from an intermediate's centre or within the reactants' and products' complexes, and a metal's uptake of water are all taken to be fast.", "barriers_and_rates": "The barrier is the largest rise in free energy along the path, from the separate reactants, their complex, or any intermediate that is reached before that rise's top. B3LYP-D4, with estimated thermal terms, judges which minima off the path are so reached. But where such a minimum seemed deep enough to raise the barrier, and its way in lay within about 30 kJ/mol of that top, ωB97M-V at 25 °C settles it for all methods. Every method's barrier is along the path that is lowest by ωB97M-V, which needn't be its own lowest. Rates are Eyring's, with no tunnelling or recrossing. The continuum is that of pure water at 25 °C at every temperature, which is a rough stand-in for a hot or concentrated bath, and its own entropy is counted in the energy. Bringing molecules together costs a gas's entropy here, so a barrier from the separate reactants probably grows too fast with temperature, by roughly 15 kJ/mol in 100 K, and these rates give no reliable activation energy."}, "known_errors": "These calculations missed their check against measurements, in every method. On 31 measured rates of molecules in water, ωB97M-V's barriers are 13 kJ/mol (17%) off on average, which is over a hundredfold in rate. It orders 49 of 53 clearly different pairs of molecules' rates rightly, but its differences are about as far off as the measured ones are large. Against 19 etch rates of Si, Ge and their compounds, each taken as one site's barrier, it's 27 kJ/mol (30%) off, and orders only 16 of 21 clear pairs rightly, so it doesn't predict selectivities. Its 22 activation energies are 30 kJ/mol (51%) too low on average. No molecule tested an oxidation, fluoride's attack on Si, or any bond of Si or Ge but Si–O, and nothing tested HfO₂, ZrO₂, a low-k film or any III–V compound but AlN. For Si–Si and Si–H bonds, ωB97M-V's barriers are 4 kJ/mol (5%) off on average against five etch rates of silicon, in baths with no oxidant. In our own tests, three new searches in place of the one, with an earlier and less thorough way of following them up, moved 102 barriers by 4 kJ/mol (6%) on average, 13 of them by over 10, and by at most 26. Converging and vibrating the structures again in a triple-zeta basis on every atom moved 21 smaller cases' barriers by 1.2 kJ/mol (1.4%) on average, and by at most 4. The forces leave out the grid's response. Adding it, on a finer grid, moved 34 structures' free energies by 0.3 kJ/mol on average (0.4% of a typical barrier), and by at most 3.", "separate_reactants": {"about": "The zero of every level is the cluster alone at 1 mol/L, and the etchant together with its waters at 13.8 mol/L, which is pure water's 55.3 shared among such clusters, each in the continuum.", "cluster": {"centre": "Si2", "centre's_charge": 0.92, "centre's_neighbours": [{"atoms": "Si2–H5", "group": "H, which leaves", "length_ang": 1.482, "bond_order": 0.93, "charge": -0.16}, {"atoms": "Si2–O1", "group": "OH", "length_ang": 1.669, "bond_order": 0.75, "charge": -0.91, "hydrogen_bonds_accepted": 0, "angle_from_the_leaving_atom": 105}, {"atoms": "Si2–Ge3", "group": "GeH₃", "length_ang": 2.392, "bond_order": 0.96, "charge": 0.18, "angle_from_the_leaving_atom": 111}, {"atoms": "Si2–H6", "group": "H", "length_ang": 1.488, "bond_order": 0.9, "charge": -0.18, "angle_from_the_leaving_atom": 109}], "highest_filled_eV": -9.682, "lowest_empty_eV": 0.951}, "etchant_with_its_waters": {"molecules": "4 H₂O", "highest_filled_eV": -11.552}}, "mechanism": "associative: the centre takes a new group, and the bond breaks afterwards", "lowest_path_found": [{"point": "the reactants' complex", "molecules": "GeSiH₆O + 4 H₂O", "free_energy_at_25_C_kJ_per_mol": {"ωB97M-V": 16.2, "PBE0-D3(BJ)": 10.6, "r²SCAN-D4": 11.6, "LC-ωPBE-D3(BJ)": 15.1, "CCSD(T)": 18.1, "ωB97M-V in C-PCM": 18.8}, "energy_without_thermal_terms_by_ωB97M-V_kJ_per_mol": -30.6, "centre": "Si2", "centre's_charge": 0.9, "centre's_neighbours": [{"atoms": "Si2–H4", "group": "H, which leaves", "length_ang": 1.489, "bond_order": 0.91, "charge": -0.17}, {"atoms": "Si2–O1", "group": "OH", "length_ang": 1.661, "bond_order": 0.75, "charge": -0.9, "hydrogen_bonds_accepted": 1, "angle_from_the_leaving_atom": 110}, {"atoms": "Si2–Ge3", "group": "GeH₃", "length_ang": 2.395, "bond_order": 0.95, "charge": 0.17, "angle_from_the_leaving_atom": 109}, {"atoms": "Si2–H10", "group": "H", "length_ang": 1.484, "bond_order": 0.93, "charge": -0.16, "angle_from_the_leaving_atom": 109}]}, {"point": "saddle 1", "what": "Between the two ends of its descents, Si2–O8 forms, H15 moves from O5 to O7 and H20 moves from O8 to O5.", "unstable_mode_per_cm": "665i", "that_mode_mostly_changes": ["O7–H15", "O5–H15"], "free_energy_at_25_C_kJ_per_mol": {"ωB97M-V": 87.5, "PBE0-D3(BJ)": 78.6, "r²SCAN-D4": 71.1, "LC-ωPBE-D3(BJ)": 92.8, "CCSD(T)": 97.7, "ωB97M-V in C-PCM": 92.8}, "energy_without_thermal_terms_by_ωB97M-V_kJ_per_mol": 44.6, "centre": "Si2", "centre's_charge": 1.09, "centre's_neighbours": [{"atoms": "Si2–H4", "group": "H, which leaves", "length_ang": 1.487, "bond_order": 0.86, "charge": -0.2}, {"atoms": "Si2–O1", "group": "OH", "length_ang": 1.716, "bond_order": 0.65, "charge": -0.88, "hydrogen_bonds_accepted": 1, "angle_from_the_leaving_atom": 118}, {"atoms": "Si2–Ge3", "group": "GeH₃", "length_ang": 2.609, "bond_order": 0.67, "charge": -0.07, "angle_from_the_leaving_atom": 92}, {"atoms": "Si2–O8", "group": "OH", "length_ang": 1.797, "bond_order": 0.5, "charge": -0.88, "hydrogen_bonds_accepted": 1, "angle_from_the_leaving_atom": 95}, {"atoms": "Si2–H10", "group": "H", "length_ang": 1.491, "bond_order": 0.84, "charge": -0.22, "angle_from_the_leaving_atom": 120}], "other_changing_bonds": [{"atoms": "O5–H15", "length_ang": 1.192, "bond_order": 0.44}, {"atoms": "O5–H20", "length_ang": 1.041, "bond_order": 0.63}, {"atoms": "O7–H15", "length_ang": 1.234, "bond_order": 0.4}, {"atoms": "O8–H20", "length_ang": 1.51, "bond_order": 0.21}]}, {"point": "intermediate 1", "what": "an adduct", "molecules": "GeSiH₇O₂⁻ + H₃O⁺ + 2 H₂O", "free_energy_at_25_C_kJ_per_mol": {"ωB97M-V": 84.6, "PBE0-D3(BJ)": 78.2, "r²SCAN-D4": 72.2, "LC-ωPBE-D3(BJ)": 91.7, "CCSD(T)": 91.8, "ωB97M-V in C-PCM": 88.3}, "energy_without_thermal_terms_by_ωB97M-V_kJ_per_mol": 41.8, "centre": "Si2", "centre's_charge": 1.12, "centre's_neighbours": [{"atoms": "Si2–H4", "group": "H, which leaves", "length_ang": 1.49, "bond_order": 0.85, "charge": -0.21}, {"atoms": "Si2–O1", "group": "OH", "length_ang": 1.723, "bond_order": 0.63, "charge": -0.85, "hydrogen_bonds_accepted": 1, "angle_from_the_leaving_atom": 118}, {"atoms": "Si2–Ge3", "group": "GeH₃", "length_ang": 2.636, "bond_order": 0.65, "charge": -0.09, "angle_from_the_leaving_atom": 86}, {"atoms": "Si2–O8", "group": "OH", "length_ang": 1.77, "bond_order": 0.54, "charge": -0.9, "hydrogen_bonds_accepted": 1, "angle_from_the_leaving_atom": 95}, {"atoms": "Si2–H10", "group": "H", "length_ang": 1.488, "bond_order": 0.85, "charge": -0.22, "angle_from_the_leaving_atom": 120}], "imaginary_modes_counted_as_real_per_cm": ["56i", "10i"]}, {"point": "saddle 2", "what": "Between the two ends of its descents, Si2–H4 breaks and H17 moves from O6 to H4.", "unstable_mode_per_cm": "1001i", "that_mode_mostly_changes": ["O6–H17", "H4–H17"], "free_energy_at_25_C_kJ_per_mol": {"ωB97M-V": 108.2, "PBE0-D3(BJ)": 93.8, "r²SCAN-D4": 79.9, "LC-ωPBE-D3(BJ)": 109.2, "CCSD(T)": 116.6, "ωB97M-V in C-PCM": 108.2}, "energy_without_thermal_terms_by_ωB97M-V_kJ_per_mol": 63.8, "centre": "Si2", "centre's_charge": 1.15, "centre's_neighbours": [{"atoms": "Si2–H4", "group": "H, which leaves", "length_ang": 1.716, "bond_order": 0.36, "charge": -0.28}, {"atoms": "Si2–O1", "group": "OH", "length_ang": 1.702, "bond_order": 0.67, "charge": -0.88, "hydrogen_bonds_accepted": 1, "angle_from_the_leaving_atom": 85}, {"atoms": "Si2–Ge3", "group": "GeH₃", "length_ang": 2.407, "bond_order": 0.88, "charge": 0.14, "angle_from_the_leaving_atom": 81}, {"atoms": "Si2–O8", "group": "OH", "length_ang": 1.702, "bond_order": 0.67, "charge": -0.88, "hydrogen_bonds_accepted": 1, "angle_from_the_leaving_atom": 85}, {"atoms": "Si2–H10", "group": "H", "length_ang": 1.522, "bond_order": 0.78, "charge": -0.26, "angle_from_the_leaving_atom": 180}], "other_changing_bonds": [{"atoms": "H4–H17", "length_ang": 1.019, "bond_order": 0.37}, {"atoms": "O6–H17", "length_ang": 1.216, "bond_order": 0.44}]}, {"point": "the products' complex", "molecules": "GeSiH₆O₂ + H₂ + 3 H₂O", "free_energy_at_25_C_kJ_per_mol": {"ωB97M-V": -69.1, "PBE0-D3(BJ)": -63.9, "r²SCAN-D4": -73.5, "LC-ωPBE-D3(BJ)": -65.8, "CCSD(T)": -68.5, "ωB97M-V in C-PCM": -68.5}, "energy_without_thermal_terms_by_ωB97M-V_kJ_per_mol": -90.9, "centre": "Si2", "centre's_charge": 1.27, "centre's_neighbours": [{"atoms": "Si2–H4", "group": "H₂, which leaves", "length_ang": 5.35, "bond_order": 0, "charge": 0.01}, {"atoms": "Si2–O1", "group": "OH", "length_ang": 1.648, "bond_order": 0.77, "charge": -0.94, "hydrogen_bonds_accepted": 0}, {"atoms": "Si2–Ge3", "group": "GeH₃", "length_ang": 2.398, "bond_order": 0.9, "charge": 0.12}, {"atoms": "Si2–O5", "group": "OH", "length_ang": 1.648, "bond_order": 0.78, "charge": -0.94, "hydrogen_bonds_accepted": 0}, {"atoms": "Si2–H10", "group": "H", "length_ang": 1.481, "bond_order": 0.89, "charge": -0.19}], "imaginary_modes_counted_as_real_per_cm": ["11i"]}], "barrier": {"at_25_C_kJ_per_mol": {"ωB97M-V": 108.2, "PBE0-D3(BJ)": 93.8, "r²SCAN-D4": 79.9, "LC-ωPBE-D3(BJ)": 109.2, "CCSD(T)": 116.6, "ωB97M-V in C-PCM": 108.2}, "range_over_the_methods_kJ_per_mol": 36.7, "that_range_as_percent_of_ωB97M-V's_barrier": 34, "by_ωB97M-V_it_runs": "from the separate reactants to saddle 2", "its_parts_by_ωB97M-V_kJ_per_mol": {"energy_in_a_vacuum": 52.9, "the_continuum": 10.9, "zero_point_energy": -0.6, "thermal_enthalpy": -3.9, "minus_T_times_entropy": 48.8}, "the_same_rise_by_the_structures'_B3LYP-D4_kJ_per_mol": 113.3}, "rates": [{"celsius": 25, "barrier_by_ωB97M-V_kJ_per_mol": 108.2, "log10_of_the_rate_per_second_in_pure_water": {"ωB97M-V": -6.2, "PBE0-D3(BJ)": -3.6, "r²SCAN-D4": -1.2, "LC-ωPBE-D3(BJ)": -6.3, "CCSD(T)": -7.6, "ωB97M-V in C-PCM": -6.2}}, {"celsius": 80, "barrier_by_ωB97M-V_kJ_per_mol": 117.6, "log10_of_the_rate_per_second_in_pure_water": {"ωB97M-V": -4.5, "PBE0-D3(BJ)": -2.4, "r²SCAN-D4": -0.3, "LC-ωPBE-D3(BJ)": -4.7, "CCSD(T)": -5.8, "ωB97M-V in C-PCM": -4.5}}, {"celsius": 160, "barrier_by_ωB97M-V_kJ_per_mol": 131.4, "log10_of_the_rate_per_second_in_pure_water": {"ωB97M-V": -2.9, "PBE0-D3(BJ)": -1.2, "r²SCAN-D4": 0.5, "LC-ωPBE-D3(BJ)": -3.0, "CCSD(T)": -3.9, "ωB97M-V in C-PCM": -2.9}}], "another_path": {"mechanism": "direct: no adduct of the new group was found to lie on the path", "points": ["the reactants' complex", {"point": "saddle 3", "what": "Between the two ends of its descents, Si2–O6 forms, Si2–H4 breaks, H14 moves from O5 to H4, H18 moves from O6 to O7, H20 moves from O7 to O8 and H21 moves from O8 to O5.", "unstable_mode_per_cm": "760i", "that_mode_mostly_changes": ["H4–H14", "O5–H14"], "free_energy_at_25_C_kJ_per_mol": {"ωB97M-V": 109.9, "PBE0-D3(BJ)": 96.7, "r²SCAN-D4": 86.0, "LC-ωPBE-D3(BJ)": 108.5, "CCSD(T)": 120.5, "ωB97M-V in C-PCM": 118.0}, "energy_without_thermal_terms_by_ωB97M-V_kJ_per_mol": 72.3, "centre": "Si2", "centre's_charge": 1.13, "centre's_neighbours": [{"atoms": "Si2–H4", "group": "H, which leaves", "length_ang": 1.699, "bond_order": 0.45, "charge": -0.29}, {"atoms": "Si2–O1", "group": "OH", "length_ang": 1.747, "bond_order": 0.56, "charge": -0.97, "hydrogen_bonds_accepted": 0, "angle_from_the_leaving_atom": 174}, {"atoms": "Si2–Ge3", "group": "GeH₃", "length_ang": 2.406, "bond_order": 0.89, "charge": 0.11, "angle_from_the_leaving_atom": 86}, {"atoms": "Si2–O6", "group": "OH", "length_ang": 1.705, "bond_order": 0.66, "charge": -0.88, "hydrogen_bonds_accepted": 1, "angle_from_the_leaving_atom": 83}, {"atoms": "Si2–H10", "group": "H", "length_ang": 1.494, "bond_order": 0.85, "charge": -0.22, "angle_from_the_leaving_atom": 84}], "other_changing_bonds": [{"atoms": "H4–H14", "length_ang": 1.081, "bond_order": 0.3}, {"atoms": "O5–H14", "length_ang": 1.142, "bond_order": 0.5}, {"atoms": "O5–H21", "length_ang": 1.044, "bond_order": 0.62}, {"atoms": "O8–H21", "length_ang": 1.488, "bond_order": 0.21}]}, "the products' complex"], "barrier_at_25_C_kJ_per_mol": {"ωB97M-V": 109.9, "PBE0-D3(BJ)": 96.7, "r²SCAN-D4": 86.0, "LC-ωPBE-D3(BJ)": 108.5, "CCSD(T)": 120.5, "ωB97M-V in C-PCM": 118.0}}, "net_reaction": {"about": "That bond's reaction with the neutral reagent, between separate molecules in the continuum with no explicit water, each at 1 mol/L but for water, which is pure. Against eight measured equilibria, ωB97M-V's net reactions are 28 kJ/mol (109%) too favourable for the four in which HF replaces a borate's OH, and 6 (47%) off on average for the rest.", "smiles": "O + O[SiH2][GeH3] >> O[SiH](O)[GeH3] + [H][H]", "free_energy_at_25_C_kJ_per_mol": {"ωB97M-V": -80.2, "PBE0-D3(BJ)": -72.7, "r²SCAN-D4": -85.0, "LC-ωPBE-D3(BJ)": -76.0, "CCSD(T)": -78.9, "ωB97M-V in C-PCM": -87.4}, "energy_without_thermal_terms_by_ωB97M-V_kJ_per_mol": -68.7}, "other_saddles_or_held_points": {"about": "These are the structures' own B3LYP-D4 energies, with no thermal terms, above the reactants' complex. None is on the paths above.", "list": [{"between": ["the reactants' complex", "an adduct"], "is_a_saddle": true, "energy_kJ_per_mol": 88.0, "changing_bonds_ang": ["Si–O 1.90"]}]}, "starts_in_the_search": 9151, "series": ["Si(GeH₃)–H, with H or OH on the centre, in which what changes is the number of OH groups on the centre", "SiH(GeH₃)(OH)–H with each etchant"], "structures_ang": {"the separate cluster": ["O 0.333 -1.542 1.382", "Si -0.451 -0.952 0.032", "Ge 0.114 1.328 -0.421", "H 1.301 -1.498 1.406", "H -1.893 -1.094 0.346", "H -0.136 -1.789 -1.157", "H 1.632 1.480 -0.653", "H -0.284 2.247 0.753", "H -0.616 1.819 -1.689"], "the reactants' complex": ["O -0.905 -0.093 -1.634", "Si 0.349 0.885 -2.115", "Ge 1.931 1.291 -0.364", "H 1.054 0.290 -3.284", "O -0.350 -2.455 -0.591", "O -0.914 0.426 2.488", "O -2.576 0.827 0.348", "O 0.683 -1.683 1.798", "H -0.681 -1.007 -1.281", "H -0.276 2.161 -2.540", "H 3.014 2.280 -0.852", "H 1.256 1.902 0.881", "H 2.646 -0.007 0.071", "H 0.337 -2.941 -1.073", "H 0.060 -2.222 0.285", "H -0.351 1.214 2.511", "H -1.535 0.584 1.732", "H -2.045 0.483 -0.409", "H -3.371 0.272 0.374", "H 1.551 -1.299 1.597", "H 0.122 -0.908 2.059"], "saddle 1": ["O -0.139 0.259 -1.590", "Si -1.464 0.132 -0.506", "Ge -1.254 -2.467 -0.466", "H -2.834 0.052 -1.080", "O 0.611 2.815 0.825", "O 1.931 -1.083 1.471", "O 1.984 1.066 -0.122", "O -1.481 1.919 -0.311", "H 0.099 -0.574 -2.023", "H -1.274 0.016 0.968", "H -2.385 -3.140 0.399", "H 0.024 -2.970 0.323", "H -1.207 -3.440 -1.704", "H 0.521 2.747 1.790", "H 1.360 1.974 0.435", "H 1.291 -1.706 1.081", "H 2.758 -1.587 1.534", "H 2.045 0.287 0.504", "H 1.324 0.766 -0.807", "H -0.295 2.516 0.409", "H -1.615 2.420 -1.131"], "intermediate 1": ["O -0.035 -0.053 -1.248", "Si -1.615 0.022 -0.566", "Ge -1.842 -2.601 -0.699", "H -2.783 0.076 -1.489", "O 0.431 2.802 1.119", "O 3.170 -0.456 1.449", "O 1.925 1.181 -0.130", "O -1.493 1.777 -0.375", "H 0.236 -0.939 -1.532", "H -1.819 -0.136 0.899", "H -3.276 -3.005 -0.178", "H -0.950 -3.559 0.183", "H -1.816 -3.387 -2.067", "H 0.290 2.577 2.052", "H 1.419 1.871 0.459", "H 2.565 -1.099 1.855", "H 3.824 -0.995 0.976", "H 2.406 0.526 0.483", "H 1.179 0.667 -0.613", "H -0.378 2.457 0.629", "H -1.439 2.273 -1.207"], "saddle 2": ["O -1.642 0.099 0.677", "Si -0.546 1.209 -0.005", "Ge 0.639 2.708 1.459", "H 0.654 0.130 0.579", "O 1.120 -1.508 -2.437", "O 1.052 -2.025 0.145", "O -1.459 -2.626 0.672", "O 0.119 0.865 -1.534", "H -2.566 0.378 0.571", "H -1.613 2.162 -0.524", "H 0.645 2.168 2.913", "H 0.092 4.160 1.528", "H 2.131 2.816 1.047", "H 1.141 -1.995 -0.857", "H 2.006 -1.384 -2.810", "H 0.150 -2.426 0.340", "H 0.843 -0.853 0.391", "H -1.624 -2.978 1.560", "H -1.620 -1.652 0.739", "H 0.800 -0.599 -2.207", "H -0.325 1.351 -2.248"], "the products' complex": ["O 0.414 2.312 -1.515", "Si -0.211 0.886 -2.051", "Ge 1.203 -0.942 -1.408", "H -1.727 -3.616 0.411", "O -1.755 0.619 -1.540", "O -2.062 -0.496 0.880", "O 0.162 0.291 2.348", "O 1.285 2.451 1.020", "H 0.749 2.364 -0.577", "H -0.299 1.031 -3.522", "H 1.382 -1.037 0.122", "H 0.630 -2.294 -1.887", "H 2.613 -0.797 -2.024", "H -1.886 0.209 -0.640", "H 0.797 -0.443 2.309", "H -1.289 -0.235 1.433", "H -1.187 -3.310 -0.032", "H -1.981 -1.458 0.780", "H 0.000 0.432 3.295", "H 0.916 1.690 1.527", "H 2.247 2.342 1.070"], "saddle 3": ["O 1.745 1.896 -2.056", "Si 1.062 0.390 -1.492", "Ge 2.035 0.349 0.708", "H 0.236 -1.018 -1.021", "O -0.414 -2.332 0.651", "O -0.521 0.985 -1.709", "O -2.229 1.242 0.410", "O -1.998 -0.895 2.003", "H -3.115 1.350 0.033", "H 1.678 -0.498 -2.523", "H 2.518 -1.075 1.092", "H 0.985 0.729 1.786", "H 3.240 1.300 0.935", "H -0.086 -1.658 -0.211", "H 0.384 -2.487 1.188", "H -0.523 1.875 -2.095", "H -2.870 -1.310 2.102", "H -1.628 1.122 -0.368", "H 2.713 1.896 -2.090", "H -2.142 -0.093 1.425", "H -1.072 -1.769 1.233"]}, "run_times": ["search by a learned potential (OrbMol-v2) plus a model of solvation, 2 runs (12 to 21 atoms): 287 to 1,318 s each on 16 vCPUs (AMD EPYC, Intel Xeon).", "convergence of saddles, with the descents to their ends, by B3LYP-D4 in C-PCM water, in PySCF, 5 runs (21 atoms): 431 to 688 s each on 8 vCPUs (AMD EPYC).", "relaxation of the lowest candidates by B3LYP-D4 in C-PCM water, in PySCF, 4 runs (21 atoms): 28 to 384 s each on 8 vCPUs (AMD EPYC, Intel Xeon).", "vibrations by B3LYP-D4 in C-PCM water, in PySCF, 6 runs (21 atoms): 304 to 447 s each on 16 vCPUs (AMD EPYC, Intel Xeon).", "def2-TZVPD single points in PySCF, in four functionals in SMD water, and in ωB97M-V also in C-PCM and a vacuum, 12 runs (2 to 21 atoms): 5 to 636 s each on 4 vCPUs (AMD EPYC, Intel Xeon).", "search by a learned potential (OrbMol-v2) plus a model of solvation, 4 runs (2 to 10 atoms): 10 to 215 s each on 4 vCPUs (AMD EPYC).", "relaxation of the lowest candidates by B3LYP-D4 in C-PCM water, in PySCF, 5 runs (2 to 12 atoms): 12 to 133 s each on 4 vCPUs (AMD EPYC).", "vibrations by B3LYP-D4 in C-PCM water, in PySCF, 5 runs (2 to 12 atoms): 4 to 235 s each on 4 vCPUs (AMD EPYC, Intel Xeon)."]}